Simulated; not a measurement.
{"material": "a (101) superlattice of rutile TiO₂ and ZrO₂, with 2 and 1 planes of cations in turn, stress-free", "wanted": "its permittivity, soft modes and gap, as a capacitor's dielectric", "series": ["a (101) superlattice of rutile TiO₂ and another oxide, with 2 and 1 planes of cations in turn, stress-free: that oxide changes", "a (hkl) superlattice of rutile TiO₂ and ZrO₂, with 2 and 1 planes of cations in turn, stress-free: the layers' plane changes", "a (101) superlattice of rutile TiO₂ and ZrO₂, stress-free: the number of planes of each changes"], "method": "Plane-wave PAW DFT in VASP 6.6.1 (a patched build, r10 and r13), at 0 K and without spin, in a neutral periodic cell, Ti₈Zr₄O₂₄. It has a cutoff of 600 eV, mostly the GW potentials, a correction for Pulay stress, and 18 k-points, moved a quarter of a step off Γ. The learned potential PET-MAD searched for distortions from 34 shaken starts, and PBEsol relaxed its lowest 2 minima and went on from the lowest. Each functional relaxed the atoms and the lattice itself, and went on downhill wherever a vibration at Γ was unstable, alone or with a strain, whose stiffness was taken from the learned potential. So only distortions with this cell's period were tried. Force constants are by central differences: along all 105 directions in PBEsol, and along the soft and polar ones (13 in r²SCAN+rVV10 and 13 in the LDA) in the others, with PBEsol's between the rest. Optical permittivities and Born charges are by perturbation theory, which VASP doesn't have for meta-GGAs. So each permittivity that is labelled r²SCAN+rVV10 has that functional's structure and forces, but PBEsol's optical part and Born charges on that structure. For fields of 1 MV/cm, the atoms are relaxed at fixed strain under the field's forces on their zero-field Born charges, with the symmetry that the field leaves. Gaps are on a finer mesh through Γ. A hybrid's is for the r²SCAN+rVV10 structure, as PBEsol's gap there plus the hybrid's change from it on a coarse mesh. The dielectric-dependent hybrid is PBE0 with its share of exact exchange set to 1 over PBEsol's mean optical permittivity there. In the LDA the force constants and the relaxations in a field have a real-space grid twice as fine as the structure's, since the force on Zr is sensitive to it.", "definitions": "Permittivities are relative and at fixed strain, for one domain with classical ions at 0 K, and have no part from moving walls, hopping defects or carriers. a, b and c are the conventional axes of the ideal rutile structure, as this cell deforms them. Where it shears them, values along a, b and c are along the three perpendicular directions that lie nearest to them. A mean is a third of the trace. A numerical range is for every force constant being 0.1 eV/Å² stiffer or softer, and a permittivity is given as over a value where a direction that carries a dipole is too flat to resolve. The permittivity between two fields is the change in electric displacement over the change in field, each applied to the relaxed cell. An axis's soft mode is the lowest transverse vibration that gives at least a tenth of the ions' permittivity along it, or else the one that gives most. Where several give about a tenth, a slight change in the forces can change which that is. A negative frequency is an imaginary one. A polar distortion is one that allows a polarisation which the ions on their ideal sites wouldn't, and may be only a dopant's off-centring. Shifts are from the nearest ideal sites, less the anions' mean shift. Their polarisation has no part from the electrons, and includes that of the atoms that move around a dopant or vacancy, which isn't ferroelectricity. Space groups hold within 0.012 Å, and coordinations are Hoppe's effective ones. A cell's framework is the bonds of the cations on Ti's sites, up to 1.3 times each one's mean length. The cell counts as its phase while it keeps most of the ideal framework's bonds, gains few others, and keeps roughly its shape, so it may be tilted, distorted, or rebuilt around a dopant.", "known_errors": ["Against measurements, where the first method is judged by marks that were set beforehand. In these checks alone, a cell with any polar distortion counts as having a 1/ε of 0, since none of the measured crystals is ferroelectric.", "1/ε of rutile, anatase, SnO₂ and GeO₂ at room temperature, in r²SCAN+rVV10, PBEsol and the LDA: 7 values are off by a mean 27%, 31% and 21%, or with signs −23%, −31% and −19% (mark 20%). That misses.", "1/ε of rutile, titanates and BaZrO₃ under 50 K, in r²SCAN+rVV10, PBEsol and the LDA: 6 values are off by a mean 32%, 49% and 31%, or with signs −27%, −49% and −2.7% (mark 20%). That misses.", "1/ε between undoped oxides or their axes, in r²SCAN+rVV10, PBEsol and the LDA: 20 changes are off by 23%, 24% and 26% of their mean size (mark 50%); the sign is right in 20, 20 and 20 of 20 (mark 80%). That passes. Scored again afterwards, with each polar cell's own permittivity: 20 changes are off by 24%, 26% and 26% of their mean size; the sign is right in 20, 19 and 20 of 20.", "SrTiO₃'s permittivity between ±1 MV/cm at room temperature, from a fit that is probably extrapolated, and which of two directions in rutile a field lowers more, in r²SCAN+rVV10, PBEsol and the LDA: 1 value is off by 39%, 54% and 17%, or with signs 39%, 54% and 17% (mark 30%); the sign is right in 1, 1 and 1 of 1 (mark 100%). That misses.", "Undoped oxides' soft modes at room temperature, in r²SCAN+rVV10, PBEsol and the LDA: 11 values are off by a mean 17%, 27% and 15%, or with signs −14%, −27% and −9% (mark 15%). That misses.", "Undoped oxides' lattice constants at room temperature, in r²SCAN+rVV10, PBEsol and the LDA: 12 values are off by a mean 0.2%, 0.3% and 1.2%, or with signs −0.2%, −0.3% and −1.2% (mark 0.5%). That passes.", "Undoped oxides' optical permittivity, which for the first method is PBEsol's on its structure, in r²SCAN+rVV10, PBEsol and the LDA: 7 values are off by a mean 15%, 16% and 15%, or with signs 15%, 16% and 15% (mark 10%). That misses.", "Undoped oxides' gaps, mostly optical ones, in HSE06, the dielectric-dependent hybrid, r²SCAN+rVV10, PBEsol and the LDA: 18 values are off by a mean 8%, 6%, 29%, 42% and 40%, or with signs −2.6%, 3.0%, −29%, −42% and −40% (mark 10%); 11 changes are off by 38%, 20%, 38%, 48% and 43% of their mean size (mark 50%); the sign is right in 10, 11, 10, 9 and 10 of 11 (mark 80%). That passes.", "No superlattice has a check against measurements.", "Undoped rutile TiO₂ is much too soft here. Its permittivity in r²SCAN+rVV10 is about 270 along a and 440 along c, against a measured 90 and 167 at room temperature, and 115 and 251 at 4 K (Samara and Peercy). So it probably turns polar too readily with strain or dopants. In PBEsol even the stress-free crystal distorts, by its vibration at (½, ½, ¼), which the real one doesn't.", "A ferroelectric cell's permittivity is that of one frozen domain. So a dopant or strain that makes it more polar can lower it here, and yet raise it at room temperature, by bringing the Curie point nearer. No such permittivity has a check against measurements.", "A finer k-mesh moved a soft mode's force constant by up to 0.1 eV/Å² in rutile, anatase and SrTiO₃, which is about 3% of a permittivity of 100, and 30% of one of 1,000. Equivalent axes can differ by as much. Four cases were repeated whole on finer meshes, which moved their gaps by under 1%.", "In the first 63 repeats in Quantum ESPRESSO, with other potentials, PBEsol's 1/ε differed by a median 3%. Soft crystals differed more: KTaO₃'s permittivity was about 330 here and 2,500 there, and BaO's 109 and 75.", "The learned potential slightly favours polar forms. Of the first 135 cells that were searched again from another seed, two ended lower, by 1 and 4 meV per formula unit. "], "static_permittivity_normal_to_the_layers": {"r²SCAN+rVV10": 94.3, "PBEsol": 108, "LDA": 97.0}, "static_permittivity_along_a_b_c": {"r²SCAN+rVV10": [73.7, 148, 107], "PBEsol": [72.0, 172, 119], "LDA": [84.8, 137, 120]}, "mean_static_permittivity": {"r²SCAN+rVV10": 109, "PBEsol": 121, "LDA": 114}, "principal_static_permittivities": {"r²SCAN+rVV10": [73.5, 107, 148], "PBEsol": [71.7, 119, 172], "LDA": [80.3, 124, 137]}, "optical_permittivity_along_a_b_c": {"PBEsol on the r²SCAN+rVV10 structure": [6.26, 6.47, 7.28], "PBEsol": [6.18, 6.42, 7.24], "LDA": [6.35, 6.51, 7.34]}, "normal to the layers": {"static_permittivity's_numerical_range": {"r²SCAN+rVV10": [91.1, 98.1], "PBEsol": [104, 114], "LDA": [92.8, 102]}, "permittivity_between_fields_of_±1_MV_per_cm": {"r²SCAN+rVV10": 93.8, "PBEsol": 105, "LDA": 95.0}, "polarisation_gained_in_each_field_uC_per_cm2": {"r²SCAN+rVV10": [8.21, 8.21], "PBEsol": [9.24, 9.24], "LDA": [8.32, 8.32]}, "energy_stored_in_each_field_J_per_cm3": {"r²SCAN+rVV10": [4.11, 4.11], "PBEsol": [4.53, 4.53], "LDA": [4.17, 4.17]}}, "soft_mode_along_a_b_c_per_cm": {"r²SCAN+rVV10": [172, 64, 78], "PBEsol": [169, 58, 72], "LDA": [159, 66, 69]}, "its_share_of_the_ions'_permittivity": {"r²SCAN+rVV10": [0.63, 0.28, 0.35], "PBEsol": [0.3, 0.4, 0.37], "LDA": [0.81, 0.23, 0.42]}, "the_cell's_lowest_and_highest_optical_vibration_per_cm": {"PBEsol": [58, 787]}, "gap_eV": {"r²SCAN+rVV10": 2.58, "PBEsol": 2.23, "LDA": 2.15, "HSE06": 3.78, "dielectric-dependent hybrid": 3.59}, "dielectric-dependent_hybrid's_share_of_exact_exchange": 0.15, "space_group": {"r²SCAN+rVV10": "P2_1/c", "PBEsol": "P2_1/c", "LDA": "P2_1/c"}, "a_b_c_A": {"r²SCAN+rVV10": [4.66, 4.682, 3.062], "PBEsol": [4.67, 4.685, 3.05], "LDA": [4.621, 4.649, 3.029]}, "angles_deg": {"r²SCAN+rVV10": [90.0, 90.3, 90.0], "PBEsol": [90.0, 90.3, 90.0], "LDA": [90.0, 90.2, 90.0]}, "volume_per_formula_unit_A3": {"r²SCAN+rVV10": 33.4, "PBEsol": 33.36, "LDA": 32.54}, "mean_polar_shift_of_Ti_along_a_b_c_A": {"r²SCAN+rVV10": [0.0, 0.0, 0.0], "PBEsol": [0.0, 0.0, 0.0], "LDA": [0.0, 0.0, 0.0]}, "what_explains_them_in_r²SCAN+rVV10": {"by_element": {"Ti": {"mean_bond_A": 1.957, "shortest_bond_A": 1.887, "coordination": 5.8, "largest_shift_A": 0.12, "mean_PBEsol_born_charge_along_a_b_c_e": [5.88, 6.23, 6.77]}, "Zr": {"mean_bond_A": 2.086, "shortest_bond_A": 2.066, "coordination": 6.0, "largest_shift_A": 0.0, "mean_PBEsol_born_charge_along_a_b_c_e": [5.59, 5.63, 7.52]}, "O": {"largest_shift_A": 0.16, "mean_PBEsol_born_charge_along_a_b_c_e": [-2.89, -3.02, -3.51]}}, "framework's_bonds": {"ideal": 72, "lost": 0, "new": 0}, "valence_edge": {"over_the_mean_potential_at_the_oxygen_cores_eV": 122.59, "elements'_shares": {"O": 0.98}}, "conduction_edge": {"over_the_mean_potential_at_the_oxygen_cores_eV": 125.16, "elements'_shares": {"Ti": 0.92, "O": 0.05}}}, "changes": {"from": "rutile TiO₂, stress-free", "1000 over the mean static permittivity": {"r²SCAN+rVV10": 6.0, "PBEsol": 6.2, "LDA": 4.7, "methods_agree_on_the_sign": "yes"}, "the gap, in eV": {"r²SCAN+rVV10": 0.37, "PBEsol": 0.36, "LDA": 0.31, "HSE06": 0.38, "dielectric-dependent hybrid": 0.59, "methods_agree_on_the_sign": "yes"}}, "r²SCAN+rVV10_structure": {"cell_A": [[0.0, 4.682, 0.0], [4.646, 0.0, 6.112], [9.335, 0.0, -6.146]], "fractional_positions": {"Ti": "0.5051 0.0111 0.2561; 0.9949 0.0111 0.0061; 0.4949 0.3223 0.0772; 0.5051 0.0111 0.7561; 0.9949 0.0111 0.5061; 0.4949 0.3223 0.5772; 0.0051 0.3223 0.3272; 0.0051 0.3223 0.8272", "Zr": "0.5000 0.6667 0.4167; 0.0000 0.6667 0.1667; 0.5000 0.6667 0.9167; 0.0000 0.6667 0.6667", "O": "0.1986 0.1028 0.3511; 0.3014 0.1028 0.1011; 0.6986 0.2306 0.2323; 0.2034 0.4203 0.1919; 0.6760 0.5529 0.0736; 0.1760 0.7804 0.0097; 0.1986 0.1028 0.8511; 0.3014 0.1028 0.6011; 0.6986 0.2306 0.7323; 0.8014 0.2306 0.4823; 0.2034 0.4203 0.6919; 0.2966 0.4203 0.4419; 0.6760 0.5529 0.5736; 0.8240 0.5529 0.3236; 0.1760 0.7804 0.5097; 0.3240 0.7804 0.2597; 0.7034 0.9130 0.3914; 0.7966 0.9130 0.1414; 0.8014 0.2306 0.9823; 0.2966 0.4203 0.9419; 0.8240 0.5529 0.8236; 0.3240 0.7804 0.7597; 0.7034 0.9130 0.8914; 0.7966 0.9130 0.6414"}}, "run_times": ["a search with the learned potential PET-MAD (36 atoms): 142 s on 16 vCPUs (Intel Xeon).", "PBEsol relaxation in VASP, 4 runs (36 atoms): 340 to 1,203 s each on 32 vCPUs (AMD EPYC, Intel Xeon).", "PBEsol forces on displaced atoms in VASP, 4 runs (36 atoms): 952 to 1,864 s each on 32 vCPUs (AMD EPYC, Intel Xeon).", "r²SCAN+rVV10 relaxation in VASP, 2 runs (36 atoms): 1,381 to 1,890 s each on 32 vCPUs (AMD EPYC, Intel Xeon).", "PBEsol permittivity and Born charges by perturbation theory in VASP, 2 runs (36 atoms): 2,613 to 3,429 s each on 32 vCPUs (AMD EPYC, Intel Xeon).", "r²SCAN+rVV10 forces on displaced atoms in VASP, 4 runs (36 atoms): 748 to 1,361 s each on 32 vCPUs (AMD EPYC, Intel Xeon).", "LDA relaxation in VASP (36 atoms): 847 s on 32 vCPUs (AMD EPYC).", "LDA forces on displaced atoms in VASP, 4 runs (36 atoms): 1,145 to 1,653 s each on 32 vCPUs (AMD EPYC).", "r²SCAN+rVV10 relaxation under constant forces in VASP (36 atoms): 1,931 s on 32 vCPUs (AMD EPYC).", "r²SCAN+rVV10 levels on a fine mesh in VASP (36 atoms): 735 s on 32 vCPUs (AMD EPYC).", "PBEsol relaxation under constant forces in VASP (36 atoms): 430 s on 32 vCPUs (Intel Xeon).", "PBEsol levels on a fine mesh in VASP, 2 runs (36 atoms): 198 to 305 s each on 32 vCPUs (AMD EPYC, Intel Xeon).", "LDA permittivity and Born charges by perturbation theory in VASP (36 atoms): 3,641 s on 32 vCPUs (Intel Xeon).", "LDA relaxation under constant forces in VASP (36 atoms): 832 s on 32 vCPUs (AMD EPYC).", "LDA levels on a fine mesh in VASP (36 atoms): 360 s on 32 vCPUs (AMD EPYC).", "HSE06 single point in VASP (36 atoms): 768 s on 32 vCPUs (AMD EPYC).", "dielectric-dependent hybrid single point in VASP (36 atoms): 615 s on 32 vCPUs (AMD EPYC)."]}